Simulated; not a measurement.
{"material": "amorphous SiO₂/largely crystalline HfO₂ with an oxide layer of 75% Ce and 25% Dy", "family": "dipole layers between amorphous silica and largely crystalline hafnia", "design": {"dopant": "Ce", "codopant": "Dy", "share": 25}, "added_cations_1e14_per_cm2": {"Ce": 5.44, "Dy": 1.81}, "method": "Learned potentials made this structure. NEP89 quenched the two films, and PET-MAD relaxed them, and then, with every mass set to 25 u, melted the middle of the stack at 5000 K, held it at 3200 K for 4.5 ps, cooled it to 1400 K in 9 ps and then to 100 K, and relaxed it. r²SCAN in our DFT code at 500 eV (PAW, Γ point, dipole correction) then relaxed it for up to 12 steps, towards 0.12 eV/Å. Atoms tagged 0 stayed where the potentials put them, and those tagged 2 moved as one body. The undoped stacks' and crystalline oxides' values were calculated beforehand in our DFT code, with the same PAW files. A threshold shift is the vacuum step of a blank, which is the same stack with a layer of HfO₂, less this stack's. The learned potential is poor for open 4f shells, so it melted Y in place of Dy, and only the DFT relaxation tells the two apart. There Dy is trivalent, with its 4f electrons held in the core, so their levels are left out of the gap.", "check_against_measurements": "This method missed its check: for six elements, differences between mean shifts were 0.32 V off, where 0.25 was allowed and predicting no change gives 0.44. That supports a large change's direction, and not its size. The other quantities are unchecked. No measured shift was compared for Ce. Measured with Dy alone, in other stacks: about −0.25 V from a 1 nm cap, of which an unknown share reached the interface (Van Elshocht et al., Journal of Vacuum Science and Technology B 27, 209, 2009).", "limits": "There is no silicon channel, gate metal or fixed charge, and the layer was put at the interface by hand. The potentials have no explicit long-range electrostatics. PET-MAD's energies favour large dipoles more than r²SCAN's do, so it probably exaggerates differences between layers. The slab's free faces can set its gap. The melt's height is fixed by an assumed volume for each oxide, which the added thickness mostly repeats.", "note": "This is one small glass. Its step scatters from glass to glass by 0.6 to 1.2 V, depending on the layer, so only the mean of many is a prediction. A state's shares are as our DFT code divides it among the atoms, and another division would give other shares.", "caution": "Some of these results are doubtful; see the notes after them.", "zero_of_the_shifts": "The blank only adds HfO₂ to HfO₂, which should shift nothing, yet its vacuum step lies 0.26 ± 0.05 V from that of the stack with no layer, for an unknown cause. So the zero of these shifts is unsure by about that much, and those from the blank were mostly more negative than the measured ones.", "threshold_shift_of_all_cells_V": {"mean": -0.391, "standard_error": 0.057, "cells": 126, "mean_from_the_stack_with_no_layer": -0.13}, "r2SCAN": {"vacuum_step_hafnia_less_silica_eV": -1.145, "slab_gap_eV": 0.71, "highest_filled_state_shares": {"O": 0.9, "Si": 0.0, "Hf": 0.07, "Ce": 0.02, "Dy": 0.01}, "lowest_empty_state_shares": {"O": 0.03, "Si": 0.0, "Hf": 0.0, "Ce": 0.97, "Dy": 0.0}, "threshold_shift_V": 0.042, "largest_force_left_eV_per_angstrom": 0.073, "dopants": {"Ce": {"effective_coordination_number": 4.83, "oxygen_bond_angstrom": 2.215, "share_of_its_oxygens_on_Si": 0.44, "share_of_its_oxygens_on_Hf": 0.44}, "Dy": {"effective_coordination_number": 5.48, "oxygen_bond_angstrom": 2.304, "share_of_its_oxygens_on_Si": 0.27, "share_of_its_oxygens_on_Hf": 0.55}}, "Si_O_Si_bridges": 41, "oxygens_on_one_Si": 14, "O_O_bonds": 0}, "structure_from_the_learned_potentials": {"cell_angstrom": [10.5, 10.5, 29.0], "elements": "O Si O Si O O Si Si O Si O Si O O O O Si O O O O Si Si O O O Si O O O O O Si O O O O Si O O O O Si O O Si Si Si O O O Si O O Si O O O O O O Si Si O O O O O Si Si Si Si O O O O O Hf O Hf O Hf O O O O Hf O O O Hf O O O Hf Hf O O O O O Hf O O O Hf O O O O O Hf Hf Hf Hf Hf Hf O O Hf O O O O Hf Hf O Hf O O Hf O Hf O O O O Hf Hf Hf O O O O O Ce O Dy Dy Ce O O O Ce Ce O O Ce O O O O O O Ce O O", "tags": "11000111100000111010100001100110101010001001010000001100100111111111110012121112111122121221121111122122122212211212212221221212222211112212121111111111111111111111111", "positions_angstrom": [[7.398, 7.764, 16.436], [6.928, 2.568, 10.979], [5.775, 4.204, 5.309], [0.482, 7.724, 5.952], [7.397, 4.171, 7.319], [2.742, 3.7, 9.749], [5.607, 0.002, 10.598], [4.805, 9.412, 13.412], [6.28, 3.711, 11.906], [7.151, 4.893, 5.872], [1.87, 5.605, 8.188], [2.647, 4.184, 8.198], [4.549, 8.046, 6.21], [10.038, 4.964, 7.184], [6.928, 2.799, 9.388], [5.624, 5.885, 10.716], [5.771, 7.046, 9.646], [0.224, 9.252, 5.408], [7.269, 7.753, 9.632], [6.677, 8.81, 7.323], [5.867, 1.409, 11.303], [1.114, 0.074, 5.86], [10.056, 5.0, 5.552], [2.691, 8.866, 8.113], [0.391, 0.531, 7.229], [1.528, 5.11, 11.686], [1.929, 3.564, 11.168], [0.072, 7.45, 7.528], [1.223, 1.496, 5.079], [10.4, 6.128, 9.744], [5.982, 8.717, 14.28], [8.544, 4.627, 5.048], [3.409, 9.167, 9.526], [0.797, 4.043, 5.072], [5.359, 9.544, 11.878], [3.434, 2.932, 5.364], [6.899, 10.23, 9.634], [5.918, 7.465, 6.841], [4.088, 4.281, 7.462], [10.306, 6.548, 5.07], [3.382, 8.542, 13.32], [8.363, 1.619, 7.414], [0.286, 5.98, 8.208], [0.444, 2.984, 10.867], [2.669, 10.062, 5.914], [0.429, 9.908, 15.797], [9.507, 0.617, 8.036], [7.537, 9.067, 8.669], [5.611, 6.534, 8.134], [2.092, 7.518, 5.9], [8.942, 9.605, 8.141], [4.738, 3.371, 6.266], [8.439, 2.243, 11.426], [9.837, 1.119, 9.509], [7.131, 2.637, 7.803], [1.788, 3.089, 7.326], [9.316, 5.53, 11.845], [5.706, 2.26, 7.036], [6.842, 6.506, 5.904], [6.9, 5.93, 12.995], [4.309, 0.026, 9.612], [9.917, 1.744, 10.984], [5.718, 5.208, 12.174], [9.762, 9.046, 16.608], [4.324, 5.114, 12.984], [0.734, 7.401, 12.128], [4.492, 8.01, 9.87], [2.212, 9.308, 10.574], [8.436, 5.446, 13.185], [0.228, 6.087, 11.326], [1.808, 2.898, 5.688], [3.081, 8.616, 6.548], [3.349, 8.477, 20.015], [2.054, 9.03, 23.948], [7.671, 0.007, 18.05], [5.554, 9.027, 23.944], [9.29, 4.208, 16.19], [5.594, 3.699, 17.509], [7.299, 5.194, 18.127], [3.805, 2.63, 23.51], [9.043, 2.517, 19.682], [0.146, 6.566, 19.83], [1.005, 6.614, 15.538], [0.005, 5.686, 18.01], [3.807, 4.1, 22.119], [7.307, 4.098, 22.128], [2.271, 9.375, 18.679], [2.063, 6.586, 23.892], [7.54, 2.746, 17.435], [0.304, 4.102, 22.131], [7.304, 2.625, 23.514], [10.225, 0.878, 15.658], [5.617, 0.287, 20.319], [9.054, 6.586, 23.899], [3.899, 6.664, 19.717], [0.6, 1.78, 19.722], [2.328, 2.761, 19.766], [10.474, 0.652, 12.025], [2.02, 5.768, 20.054], [2.058, 3.778, 23.94], [7.308, 1.373, 21.928], [3.878, 1.519, 19.858], [3.813, 6.628, 21.934], [0.297, 1.376, 21.933], [5.504, 5.457, 20.384], [5.557, 5.217, 22.416], [0.302, 9.348, 22.134], [7.307, 6.626, 21.937], [0.42, 3.005, 17.889], [3.803, 9.348, 22.127], [9.052, 3.777, 23.948], [3.704, 0.483, 16.153], [9.066, 3.976, 18.29], [3.806, 7.879, 23.521], [9.346, 9.504, 18.692], [0.304, 7.881, 23.528], [9.054, 5.218, 22.424], [8.719, 7.698, 19.355], [5.556, 1.334, 23.88], [7.305, 7.878, 23.524], [3.803, 1.373, 21.928], [2.288, 4.27, 15.109], [7.307, 9.345, 22.13], [5.556, 6.584, 23.894], [7.265, 1.266, 19.617], [0.303, 2.63, 23.518], [3.5, 0.477, 18.197], [5.556, 10.462, 22.411], [0.307, 6.628, 21.942], [9.052, 9.029, 23.952], [2.053, 10.465, 22.417], [5.552, 3.776, 23.941], [7.714, 3.108, 15.324], [2.078, 0.248, 20.336], [4.494, 2.31, 16.458], [9.046, 5.26, 20.217], [2.053, 1.338, 23.885], [9.053, 10.465, 22.418], [7.175, 6.414, 19.722], [2.058, 5.218, 22.418], [3.738, 6.509, 15.412], [9.051, 1.335, 23.891], [5.15, 9.583, 16.586], [8.914, 0.045, 20.329], [4.417, 0.345, 14.143], [1.332, 9.569, 12.43], [3.074, 7.486, 17.81], [3.907, 3.022, 14.115], [2.229, 5.604, 17.083], [7.258, 9.883, 15.743], [5.556, 2.582, 19.219], [7.315, 1.228, 14.845], [5.711, 7.498, 18.85], [9.445, 6.712, 16.178], [0.693, 2.776, 15.692], [9.038, 6.539, 14.206], [0.43, 0.28, 18.434], [2.498, 6.414, 13.799], [0.512, 9.231, 14.335], [1.929, 9.788, 16.471], [2.716, 2.799, 12.315], [0.598, 8.328, 19.1], [2.322, 1.624, 15.077], [8.559, 3.927, 13.72], [5.229, 7.366, 16.708], [6.05, 4.086, 15.482], [4.304, 5.192, 17.886]]}, "structure_after_r2SCAN": {"cell_angstrom": [10.5, 10.5, 29.0], "elements": "O Si O Si O O Si Si O Si O Si O O O O Si O O O O Si Si O O O Si O O O O O Si O O O O Si O O O O Si O O Si Si Si O O O Si O O Si O O O O O O Si Si O O O O O Si Si Si Si O O O O O Hf O Hf O Hf O O O O Hf O O O Hf O O O Hf Hf O O O O O Hf O O O Hf O O O O O Hf Hf Hf Hf Hf Hf O O Hf O O O O Hf Hf O Hf O O Hf O Hf O O O O Hf Hf Hf O O O O O Ce O Dy Dy Ce O O O Ce Ce O O Ce O O O O O O Ce O O", "tags": "11000111100000111010100001100110101010001001010000001100100111111111110012121112111122121221121111122122122212211212212221221212222211112212121111111111111111111111111", "positions_angstrom": [[7.528, 7.771, 16.448], [6.961, 2.556, 10.98], [5.775, 4.204, 5.309], [0.482, 7.724, 5.952], [7.397, 4.171, 7.319], [2.749, 3.69, 9.749], [5.624, 0.0, 10.613], [4.886, 9.364, 13.421], [6.318, 3.724, 11.884], [7.151, 4.893, 5.872], [1.87, 5.605, 8.188], [2.647, 4.184, 8.198], [4.549, 8.046, 6.21], [10.038, 4.964, 7.184], [6.942, 2.787, 9.39], [5.597, 5.898, 10.716], [5.772, 7.054, 9.642], [0.224, 9.252, 5.408], [7.274, 7.752, 9.631], [6.677, 8.81, 7.323], [5.902, 1.401, 11.329], [1.114, 0.074, 5.86], [10.056, 5.0, 5.552], [2.691, 8.866, 8.113], [0.391, 0.531, 7.229], [1.564, 5.089, 11.698], [1.97, 3.547, 11.181], [0.072, 7.45, 7.528], [1.223, 1.496, 5.079], [10.423, 6.118, 9.758], [6.069, 8.69, 14.296], [8.544, 4.627, 5.048], [3.414, 9.178, 9.52], [0.797, 4.043, 5.072], [5.423, 9.515, 11.882], [3.434, 2.932, 5.364], [6.889, 10.23, 9.622], [5.918, 7.465, 6.841], [4.088, 4.281, 7.462], [10.306, 6.548, 5.07], [3.48, 8.466, 13.304], [8.363, 1.619, 7.414], [0.286, 5.98, 8.208], [0.493, 2.935, 10.915], [2.669, 10.062, 5.914], [0.571, 9.876, 15.816], [9.507, 0.617, 8.036], [7.537, 9.067, 8.669], [5.611, 6.534, 8.134], [2.092, 7.518, 5.9], [8.942, 9.605, 8.141], [4.738, 3.371, 6.266], [8.469, 2.234, 11.436], [9.848, 1.11, 9.514], [7.131, 2.637, 7.803], [1.788, 3.089, 7.326], [9.384, 5.548, 11.896], [5.706, 2.26, 7.036], [6.842, 6.506, 5.904], [6.946, 5.969, 12.947], [4.298, 0.042, 9.66], [9.94, 1.715, 10.995], [5.76, 5.214, 12.161], [9.92, 8.992, 16.62], [4.391, 5.108, 13.019], [0.823, 7.394, 12.134], [4.501, 8.028, 9.862], [2.204, 9.298, 10.559], [8.465, 5.465, 13.21], [0.285, 6.087, 11.337], [1.808, 2.898, 5.688], [3.081, 8.616, 6.548], [3.523, 8.436, 20.016], [2.219, 8.972, 23.966], [7.844, -0.026, 18.038], [5.72, 8.97, 23.962], [9.461, 4.127, 16.188], [5.74, 3.681, 17.552], [7.487, 5.168, 18.123], [3.97, 2.573, 23.528], [9.204, 2.465, 19.71], [0.296, 6.529, 19.849], [1.08, 6.555, 15.542], [0.148, 5.64, 18.016], [3.972, 4.043, 22.137], [7.472, 4.041, 22.146], [2.428, 9.336, 18.697], [2.228, 6.53, 23.911], [7.689, 2.711, 17.462], [0.469, 4.045, 22.15], [7.469, 2.568, 23.533], [10.35, 0.838, 15.665], [5.782, 0.231, 20.328], [9.219, 6.528, 23.918], [4.058, 6.612, 19.743], [0.763, 1.725, 19.768], [2.485, 2.706, 19.815], [10.485, 0.609, 12.031], [2.172, 5.738, 20.013], [2.223, 3.721, 23.958], [7.474, 1.316, 21.947], [4.041, 1.467, 19.885], [3.978, 6.571, 21.952], [0.462, 1.319, 21.952], [5.673, 5.403, 20.39], [5.722, 5.16, 22.434], [0.467, 9.291, 22.152], [7.472, 6.569, 21.956], [0.59, 2.969, 17.926], [3.968, 9.291, 22.146], [9.218, 3.72, 23.966], [3.855, 0.485, 16.172], [9.226, 3.915, 18.328], [3.971, 7.822, 23.539], [9.504, 9.468, 18.709], [0.469, 7.824, 23.546], [9.22, 5.161, 22.442], [8.881, 7.64, 19.332], [5.721, 1.277, 23.898], [7.47, 7.821, 23.542], [3.968, 1.316, 21.946], [2.427, 4.257, 15.151], [7.472, 9.288, 22.148], [5.721, 6.527, 23.912], [7.415, 1.205, 19.633], [0.468, 2.573, 23.536], [3.653, 0.441, 18.206], [5.721, 10.404, 22.429], [0.472, 6.572, 21.96], [9.218, 8.972, 23.97], [2.218, 10.408, 22.435], [5.717, 3.719, 23.959], [7.82, 3.084, 15.362], [2.236, 0.191, 20.349], [4.641, 2.311, 16.459], [9.206, 5.205, 20.223], [2.218, 1.281, 23.903], [9.218, 10.408, 22.436], [7.338, 6.364, 19.735], [2.223, 5.161, 22.436], [3.804, 6.506, 15.43], [9.216, 1.278, 23.909], [5.331, 9.602, 16.582], [9.052, -0.024, 20.343], [4.446, 0.285, 14.129], [1.413, 9.588, 12.44], [3.236, 7.481, 17.799], [4.007, 3.026, 14.126], [2.366, 5.599, 17.106], [7.43, 9.866, 15.739], [5.708, 2.532, 19.238], [7.35, 1.226, 14.866], [5.866, 7.43, 18.841], [9.536, 6.661, 16.247], [0.831, 2.757, 15.742], [9.051, 6.528, 14.276], [0.575, 0.247, 18.458], [2.56, 6.401, 13.824], [0.665, 9.187, 14.356], [2.073, 9.784, 16.476], [2.786, 2.822, 12.338], [0.755, 8.278, 19.092], [2.457, 1.628, 15.108], [8.54, 3.947, 13.732], [5.34, 7.38, 16.711], [6.209, 4.127, 15.554], [4.436, 5.167, 17.9]]}, "notes_on_the_results": {"known_limit": "Where our DFT code holds a lanthanide's 4f shell in the core, it uses pslibrary's PAW files with an added f projector. That projector was set by agreement with VASP, so a repeat in VASP isn't wholly independent. "}, "run_times": ["melt and quench of 2 cells with the learned potential PET-MAD, 64 runs (167 atoms): 2,269 to 6,037 s each on 4 vCPUs (AMD EPYC, Intel Xeon).", "r²SCAN relaxation in our DFT code, 127 runs (167 atoms): 453 to 4,989 s each on 16 vCPUs (AMD EPYC, Intel Xeon).", "HSE06 single point in our DFT code, 4 runs (167 atoms): 740 to 1,771 s each on 16 vCPUs (Intel Xeon).", "r²SCAN relaxation in our DFT code, with no result as it passed its time limit: 21,604 s on 16 vCPUs (Intel Xeon)."]}